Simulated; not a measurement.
{"material": "amorphous Co₇₁B₂₉", "nominal_atomic_percent": {"B": 29.0, "Co": 71.0}, "how_its_cells_were_made": "The learned potential PET-OMat-S 1.0 cooled 4 melts of about 100 atoms (starting temperature 2300 to 2600 K) at 64 to 72 K/ps, with its pressure corrected to DFT's, to 45% of their starting temperature, and then to 300 K in a few ps. VASP, in r²SCAN at one k-point, with collinear spin from a ferromagnetic start, then relaxed each glass's atoms and volume at 0 K. So fast a quench leaves more disorder than a real glass has, and the composition may really crystallise or unmix.", "cell": "Number 1 of 4. One cell's values scatter about the glass's.", "atoms_in_the_cell": {"B": 29, "Co": 71}, "structure": {"method": "A learned potential's quench, relaxed in r²SCAN by VASP.", "cubic_cell_side_angstrom": 9.725, "positions_angstrom": {"B": [[3.13, 3.94, 4.79], [0.6, 7.04, 5.51], [3.26, 0.62, 6.22], [0.95, 1.15, 9.01], [6.34, 7.96, 4.94], [6.25, 1.19, 5.41], [1.51, 8.36, 8.08], [4.6, 9.68, 9.64], [8.76, 1.11, 3.66], [5.67, 6.61, 3.69], [7.63, 2.47, 8.81], [5.19, 5.02, 1.14], [2.89, 5.42, 8.63], [0.3, 4.76, 7.79], [8.3, 4.45, 5.47], [8.11, 8.91, 8.48], [6.27, 1.62, 1.66], [0.29, 1.93, 6.34], [1.15, 3.81, 1.52], [2.72, 3.68, 9.0], [1.51, 8.0, 1.66], [0.23, 1.01, 0.92], [7.6, 5.87, 1.24], [5.03, 3.53, 7.05], [4.82, 3.45, 3.88], [3.85, 2.62, 0.31], [5.46, 7.98, 6.77], [8.07, 4.28, 3.76], [6.91, 0.63, 8.49]], "Co": [[6.05, 9.37, 1.38], [1.64, 6.4, 7.27], [7.28, 7.08, 7.51], [1.71, 5.96, 2.24], [0.68, 0.45, 4.59], [6.99, 9.33, 6.77], [7.62, 7.33, 2.97], [1.18, 2.88, 7.95], [3.69, 8.32, 1.28], [9.33, 2.92, 4.6], [8.67, 3.34, 7.06], [2.12, 8.42, 5.57], [8.4, 4.88, 9.0], [1.98, 2.2, 0.6], [9.45, 6.88, 8.73], [6.7, 4.69, 7.14], [4.07, 5.36, 3.11], [8.99, 4.52, 1.95], [4.88, 0.34, 7.69], [2.33, 5.94, 4.92], [2.06, 2.25, 5.44], [8.29, 1.13, 5.63], [8.45, 8.01, 5.07], [5.04, 8.58, 3.28], [4.68, 6.13, 7.47], [3.46, 8.22, 7.47], [9.56, 8.5, 7.0], [2.61, 9.69, 9.34], [7.05, 3.65, 0.67], [1.45, 4.11, 3.54], [2.9, 7.71, 3.37], [7.03, 5.98, 5.06], [7.66, 7.88, 0.43], [5.35, 1.41, 3.52], [4.41, 7.1, 5.19], [6.48, 2.15, 7.17], [1.76, 0.14, 2.1], [3.04, 2.57, 3.09], [0.96, 4.32, 5.91], [0.37, 2.16, 2.5], [7.91, 0.89, 0.53], [4.91, 9.46, 5.43], [7.11, 9.66, 3.89], [3.46, 2.04, 8.04], [0.18, 9.04, 9.63], [6.69, 3.21, 4.95], [5.64, 8.13, 8.92], [9.37, 2.85, 0.14], [8.94, 1.05, 7.99], [9.0, 9.33, 2.32], [9.01, 5.93, 6.55], [4.45, 2.26, 5.63], [7.61, 2.49, 2.8], [1.09, 4.93, 9.56], [6.35, 5.85, 9.29], [3.1, 4.38, 1.15], [0.63, 7.91, 3.57], [4.76, 4.09, 8.96], [5.06, 3.19, 1.89], [9.49, 6.89, 1.41], [4.89, 4.8, 5.38], [3.98, 0.99, 1.56], [5.64, 1.78, 9.53], [9.46, 5.77, 4.11], [5.71, 6.96, 1.63], [3.11, 4.23, 6.94], [3.11, 0.42, 4.01], [1.55, 0.51, 7.16], [1.96, 7.19, 9.64], [4.09, 6.38, 0.08], [6.51, 4.95, 2.81]]}}, "density": {"method": "The volume that VASP's r²SCAN gave after the learned potential's quench.", "known_error": "Against 31 measured amorphous metals it was 3% high on average, and its root-mean-square error in a change was 9%.", "g_per_cm3": 8.12}}